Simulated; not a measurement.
{"formula": "CsHSi2O5", "space_group": "Pnma", "property": "dielectric response", "method": {"name": "r²SCAN perturbation theory, at 0 K", "program": "dft", "known_error": "In our tests against measurements, in r²SCAN, electronic permittivities of main-group and closed-shell compounds were typically 4% too high (65 crystals), but no tested crystal was molecular or hydrogen-bonded."}, "notes": ["The indices and the reflectance, at normal incidence, hold well below the gap and above the vibrations, and the polarisability is by Clausius and Mossotti's relation. A single permittivity is a mean over directions, and the single index and the reflectance follow from the mean electronic permittivity. The principal indices are listed lowest first, and the birefringence is their spread.", "Tensors have x along a and y in the plane of a and b, and a Born tensor is that of the atom at its site's listed position, with a row for each direction of the field. An element's sites are numbered in the structure's order.", "The listed frequencies are harmonic, at Γ and transverse, with each degenerate set given once, and a negative one is imaginary. Stability away from Γ wasn't calculated.", "The remaining notes are on the crystal's structure and ground state.", "The gap in r²SCAN is typically 20 to 30% too narrow, by our tests."], "caution": "Some of these results are doubtful; see the notes after them.", "structure": {"cell": {"a": 4.984, "b": 8.84, "c": 12.866}, "sites": [["Cs", "4c", 0.0721, 0.25, 0.4436], ["H", "4a", 0, 0, 0], ["Si", "8d", 0.027, 0.5701, 0.1818], ["O", "4c", 0.4508, 0.25, 0.6556], ["O", "8d", 0.1036, 0.027, 0.0822], ["O", "8d", 0.221, 0.532, 0.2808]], "relaxed_in": "r²SCAN", "starting_structure": "a calculated one from the Materials Project"}, "values": {"static_permittivity": null, "electronic_permittivity": 2.34, "ionic_permittivity": null, "refractive_index": 1.53, "principal_refractive_indices": [1.515, 1.526, 1.549], "birefringence": 0.034, "reflectance_below_the_gap": 0.044, "electronic_polarisability_Å3_per_formula_unit": 10.5, "static_permittivity_tensor": null, "electronic_permittivity_tensor": [[2.33, 0, 0], [0, 2.3, 0], [0, 0, 2.4]], "born_charges_e": [{"site": "Cs", "mean": 1.31, "tensor": [[1.41, 0, 0.08], [0, 1.42, 0], [0.08, 0, 1.1]]}, {"site": "H", "mean": 1.05, "tensor": [[0.55, 0.07, 0.67], [-0.09, 0.27, -0.1], [0.89, 0.35, 2.34]]}, {"site": "Si", "mean": 3.16, "tensor": [[3.22, 0.04, 0.17], [-0.01, 3.04, 0.16], [-0.27, 0.21, 3.23]]}, {"site": "O1", "mean": -1.73, "tensor": [[-1.12, 0, -0.02], [0, -2.82, 0], [-0.1, 0, -1.24]]}, {"site": "O2", "mean": -1.75, "tensor": [[-1.36, -0.1, -0.24], [-0.06, -1.34, 0.42], [-0.23, 0.22, -2.55]]}, {"site": "O3", "mean": -1.73, "tensor": [[-2.27, -0.05, -0.79], [-0.05, -1.14, 0.14], [-0.74, 0.11, -1.78]]}], "infrared_active_frequencies_cm-1": [-466, -325, 23, 46, 56, 66, 73, 87, 89, 110, 151, 156, 240, 247, 263, 275, 285, 357, 403, 429, 429, 430, 495, 574, 587, 626, 648, 766, 771, 997, 999, 1015, 1023, 1040, 1117, 1178, 1188, 1259, 1267, 1271, 1391, 1398, 1403], "permittivity_that_each_adds": null, "other_optical_frequencies_cm-1": [-555, 28, 35, 38, 40, 48, 56, 64, 65, 66, 68, 84, 104, 107, 158, 160, 204, 239, 241, 244, 263, 264, 267, 305, 323, 341, 341, 355, 395, 404, 418, 421, 441, 461, 471, 500, 539, 592, 598, 604, 631, 633, 682, 760, 766, 779, 780, 971, 1000, 1002, 1015, 1035, 1038, 1048, 1074, 1098, 1131, 1136, 1167, 1177, 1259, 1392], "highest_polar_longitudinal_frequency_cm-1": 1403}, "ground_state": {"method": "r²SCAN", "program": "dft", "energy_above_hull_meV_per_atom": 0, "magnetic_order": "none"}, "notes_on_the_results": {"notes": ["The static permittivity is too unsure to count as a result. A vibration at Γ is imaginary, at 555i cm⁻¹, so in r²SCAN the crystal would distort, unless zero-point motion or heat holds it. The ions' response holds only at a minimum. Moving the atoms along the vibration at 555i cm⁻¹ would lower the space group to P2_12_12_1. From the electrons and the real vibrations alone, the static permittivity would be 7.37 along a, 6.32 along b and 10.2 along c, with a mean of 7.95. That leaves out a polar vibration that came out imaginary or at zero, so a real crystal's value may be far higher for a field along that vibration's dipole.", "The lowest optical vibration's kinetic energy is 73% H and 19% Si, and the highest one's 96% H.", "A proton lies in a short hydrogen bond, which harmonic vibrations describe poorly.", "The structure's symmetry forbids piezoelectricity."]}, "run_times": {"this_property": ["r²SCAN DFPT Γ-point phonons, permittivity and Born charges with their ground state (36 atoms, 24 k-points, further k-points of its own for the field's response): 1.9 min on 16 vCPUs (AMD EPYC)."]}}